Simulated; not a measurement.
{"material": "amorphous Hf₃₈La₃₃Si₂₉ oxide", "nominal_atomic_percent": {"Hf": 13.4, "La": 11.64, "O": 64.73, "Si": 10.23}, "how_its_cells_were_made": "The learned potential PET-MAD-S 1.6 cooled 6 melts of about 101 atoms (starting temperature 4500 K) at 98 to 99 K/ps, with its pressure corrected to DFT's, to 45% of their starting temperature, and then to 300 K in a few ps. VASP, in r²SCAN+rVV10 without spin, then relaxed each glass's atoms and volume at 0 K. Springs kept the hot anions from pairing. So fast a quench leaves more disorder than a real glass has, and the composition may really crystallise or unmix.", "cell": "Number 5 of 6. One cell's values scatter about the glass's.", "atoms_in_the_cell": {"Hf": 14, "La": 12, "O": 66, "Si": 10}, "structure": {"method": "A learned potential's quench, last relaxed in r²SCAN+rVV10 by our DFT code.", "cubic_cell_side_angstrom": 11.226, "positions_angstrom": {"Hf": [[10.0, 3.98, 3.91], [2.23, 3.55, 5.08], [4.42, 3.43, 10.76], [7.6, 4.84, 1.54], [10.3, 9.46, 9.12], [6.37, 9.23, 5.56], [4.08, 2.86, 7.68], [0.7, 8.34, 1.55], [9.37, 10.31, 6.17], [0.69, 6.51, 4.88], [10.74, 4.08, 9.29], [10.47, 0.91, 10.9], [4.85, 8.54, 8.82], [1.61, 6.46, 7.87]], "La": [[7.28, 9.28, 0.15], [3.22, 0.19, 0.06], [8.8, 6.3, 6.76], [4.24, 6.71, 0.86], [7.06, 0.51, 8.39], [4.55, 6.25, 6.05], [6.71, 3.22, 5.33], [7.83, 0.61, 2.85], [1.01, 4.65, 1.19], [1.47, 0.27, 7.54], [8.95, 7.77, 3.25], [6.76, 5.33, 9.29]], "O": [[11.2, 6.83, 6.8], [0.73, 0.95, 3.71], [2.08, 5.33, 6.16], [5.73, 1.97, 7.18], [11.16, 3.0, 2.5], [2.9, 10.01, 9.0], [1.29, 4.85, 8.85], [9.1, 3.71, 6.13], [4.43, 6.16, 3.31], [6.09, 8.14, 7.27], [9.47, 10.3, 10.73], [4.87, 9.53, 1.21], [5.82, 4.77, 0.29], [6.81, 4.94, 3.51], [10.96, 2.92, 10.82], [1.53, 9.51, 0.02], [6.65, 5.23, 6.8], [4.28, 9.46, 5.92], [10.85, 5.68, 10.73], [0.32, 11.22, 9.49], [9.04, 4.91, 8.69], [6.3, 2.48, 10.09], [1.22, 1.18, 0.96], [4.57, 4.37, 8.89], [11.06, 9.89, 7.21], [3.57, 9.02, 3.44], [1.15, 9.96, 2.57], [7.86, 2.93, 1.04], [0.08, 7.68, 3.38], [2.44, 2.19, 6.65], [8.44, 8.58, 5.52], [5.74, 10.22, 9.47], [6.69, 6.9, 1.97], [9.71, 1.08, 6.25], [3.13, 2.71, 3.48], [9.41, 5.15, 2.31], [8.25, 6.0, 11.21], [2.31, 7.74, 5.3], [3.36, 7.91, 10.28], [5.93, 10.13, 3.7], [8.16, 9.58, 2.21], [7.32, 10.94, 6.01], [1.91, 6.89, 1.38], [10.92, 2.59, 7.92], [10.08, 7.77, 0.85], [3.09, 4.65, 0.3], [6.39, 7.35, 4.59], [4.22, 3.89, 5.85], [10.42, 10.16, 4.41], [10.09, 0.76, 1.71], [8.68, 10.02, 8.12], [1.85, 10.31, 5.12], [8.69, 1.6, 10.07], [9.36, 7.66, 9.54], [3.52, 1.92, 9.52], [5.75, 1.97, 3.43], [0.93, 8.12, 9.1], [0.15, 3.04, 5.35], [7.02, 0.5, 0.59], [3.5, 7.19, 7.83], [3.86, 0.25, 2.64], [1.1, 4.89, 3.78], [8.56, 2.66, 3.81], [4.29, 2.15, 1.13], [5.92, 7.45, 10.08], [9.89, 5.89, 4.77]], "Si": [[7.43, 1.91, 11.1], [10.24, 2.59, 6.45], [3.01, 9.14, 4.97], [2.13, 8.86, 9.89], [4.64, 10.02, 2.74], [4.3, 1.86, 2.75], [0.25, 1.45, 2.25], [9.66, 6.74, 10.86], [6.0, 6.37, 3.36], [0.68, 10.57, 3.96]]}}, "density": {"method": "The volume that VASP's r²SCAN+rVV10 gave after the learned potential's quench.", "known_error": "It was 4% from the measured density (root mean square) in 45 oxide glasses and dense films.", "g_per_cm3": 6.46}, "thermal_conductivity": {"method": "Calculated by the harmonic theory of Allen and Feldman, in r²SCAN+rVV10 without spin, by our plane-wave PAW DFT code. That relaxed the cell's atoms again at its volume, to 0.003 eV/Å, and found its force constants by perturbation theory, at 500 eV and Γ. They were interpolated to 4×4×4 wavevectors, with the long-ranged forces of the Born charges. A mode's diffusivity sums its couplings to the others by the heat flux, and we gave that sum's delta function a Gaussian's standard deviation of 1.1 meV, which is four spacings of the lower half of the modes. The modes have Bose–Einstein statistics, and the structure is frozen at every temperature. Anharmonicity, the long free paths of sound waves, any electrons' heat and a film's interfaces are left out.", "known_error": "It usually reads low, and it failed its check on films. For about 55 bulk oxide glasses at room temperature, it gave a median 0.8 of the measured value, and 0.65 to 1.1 for eight in ten. About a quarter of those were measured as diffusivities, which we multiplied by our own heat capacities. For 19 oxide and nitride films the median was 0.8 too, but that range was 0.5 to 1.6, and it predicted the changes between one laboratory's films no better than assuming none. In–Zn and In–Ga–Zn oxides read 0.45 to 0.75, and no oxide of Hf or Zr could be checked. Other temperatures are nearly unchecked, and the cold values can be much lower still, as Si₃N₄'s was at 100 K.", "at_300_k_w_per_m_k": 0.671, "along_x_y_and_z_at_300_k_w_per_m_k": [0.655, 0.657, 0.699], "by_temperature_w_per_m_k": {"100 K": 0.37, "150 K": 0.488, "200 K": 0.571, "250 K": 0.629, "300 K": 0.671, "400 K": 0.723, "500 K": 0.753, "600 K": 0.772}}, "dielectric_response": {"method": "Perturbation theory in r²SCAN+rVV10 by our DFT code, on a shifted 2×2×2 mesh, with the ions' part from the harmonic modes at Γ. One soft mode can dominate that part in a cell.", "known_error": "These weren't themselves checked against measurements. In 356 oxide cells both constants were a median 2% above those of a method in VASP, whose static constant erred by about 25% against measured oxides. That one was 1.6 to 1.8 times too high for five of nine films with much La or Zr, and only 0.4 to 0.6 of the four highest measured constants, those of Nb₂O₅, SrTa₂O₆, LaLuO₃ and a bismuth borate.", "electronic_dielectric_constant": 3.69, "static_dielectric_constant": 16.5, "mean_born_charges_e": {"Hf": 4.66, "La": 4.19, "O": -2.26, "Si": 3.34}}, "run_times": ["r²SCAN+rVV10 relaxation, perturbation theory with a field and Allen–Feldman sums in our DFT code (102 atoms): 825 s on 16 vCPUs (AMD EPYC)."]}